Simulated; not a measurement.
{"subject": "A step of wet etching: the Si–H bond of Si(OH)₃–H, attacked in water by F⁻, with 3 further water molecules", "context": "The molecule can be a dissolved product of etching. The etchant is met in ammonium fluoride and buffered HF. Clusters and etchants are crossed systematically, so this needn't be a workable etch, and one step's rate isn't a film's etch rate.", "cluster_smiles": "O[Si:1](O)(O)[H:2]", "etchant_smiles": "[F-:3]", "numbered_atoms": "1 is the centre, 2 leaves it, and 3 or an atom like it attacks. Protons on N, O, S and halogens are free to move, so the names are of the starting forms.", "total_charge": -1, "method": {"search": "A learned potential (OrbMol-v2), with a correction for the solvent that we fitted to DFT, searched at random for the complexes, intermediates and saddles, with protons passing directly or by way of the other molecules. It kept only paths on which the named etchant breaks the named bond, though a water may bind the centre too, and which leave the cluster's other bonds whole. So an attack by another of the molecules, on another bond or on a capping group may be faster. Most of that search ran on a quicker network that we taught to copy the potential, which then refined the lowest. All structures are closed shells, so no path by way of radicals, or of the solid's own electrons and holes, was searched.", "structures_and_vibrations": "B3LYP-D4 in PySCF, in a C-PCM continuum of water with SMD's radii (but at least 2 Å for metals), then converged the lowest candidates, followed each saddle downhill to both its ends by relaxations in short steps, and gave the vibrations, by differences of its forces. Its basis is def2-SVP on H to F, and def2-TZVP on heavier atoms without the main groups' f functions, with diffuse functions on N, chalcogens and halogens. Every structure, vibration and energy here is from DFT or beyond. ", "energies": "Final energies are single points by PySCF, in the def2-TZVPD basis with density fitting, in SMD's continuum of water at 25 °C, with SMD18's radii for Br and I and at least 2 Å for each metal. Elements past Kr have def2's scalar-relativistic core potentials, and there is no other relativity, no spin–orbit coupling and no counterpoise correction. The second continuum is C-PCM, with 1.2 times the van der Waals radii (1.32 Å for H, and at least 2.4 Å for metals) and no surface tensions. The values in a vacuum are on the same structures. There most ions with two or more negative charges don't bind their last electrons, which only the basis holds in. CCSD(T) is a composite estimate of its basis limit in a vacuum, with ωB97M-V's solvation energy added: Hartree–Fock in quadruple zeta, MP2's correlation extrapolated from triple and quadruple zeta (both by PySCF), and Psi4's DLPNO-CCSD(T) less its local MP2 in triple zeta, with its normal cut-offs, but for a tight one on pairs and looser ones on triples. The bases are jun-cc-pV(n+d)Z for H, B to F and Al to Cl, cc-pwCVnZ for the d block, and aug-cc-pwCVnZ less its highest diffuse shell for the heavier p block, with core potentials from Cu on. The d block's outer cores and the heavier p block's d shells are correlated, and other cores are frozen. On 14 small reactions of ours, the local approximation was 0.014 eV (0.6% of their mean size) from canonical CCSD(T) on average, and at most 0.04 eV (3%), and bound every complex a little too weakly.", "charges_and_bond_orders": "Charges, Wiberg's bond orders (both in intrinsic atomic orbitals) and frontier levels are ωB97M-V's in SMD. Atoms are numbered by their lines in that point's own structure, and angles are in degrees.", "free_energies": "A free energy adds to each method's energy the zero-point and thermal terms of a rigid rotor and harmonic oscillator, with Grimme's free-rotor entropy for soft modes, at 1 mol/L. Each state is the lowest arrangement that was found for it, with no symmetry number or entropy of conformers, so values are for one bond. Changes of conformer and of hydrogen bonds, the moves of protons away from an intermediate's centre or within the reactants' and products' complexes, and a metal's uptake of water are all taken to be fast.", "barriers_and_rates": "The barrier is the largest rise in free energy along the path, from the separate reactants, their complex, or any intermediate that is reached before that rise's top. B3LYP-D4, with estimated thermal terms, judges which minima off the path are so reached. But where such a minimum seemed deep enough to raise the barrier, and its way in lay within about 30 kJ/mol of that top, ωB97M-V at 25 °C settles it for all methods. Every method's barrier is along the path that is lowest by ωB97M-V, which needn't be its own lowest. Rates are Eyring's, with no tunnelling or recrossing. The continuum is that of pure water at 25 °C at every temperature, which is a rough stand-in for a hot or concentrated bath, and its own entropy is counted in the energy. Bringing molecules together costs a gas's entropy here, so a barrier from the separate reactants probably grows too fast with temperature, by roughly 15 kJ/mol in 100 K, and these rates give no reliable activation energy."}, "known_errors": "These calculations missed their check against measurements, in every method. On 31 measured rates of molecules in water, ωB97M-V's barriers are 13 kJ/mol (17%) off on average, which is over a hundredfold in rate. It orders 49 of 53 clearly different pairs of molecules' rates rightly, but its differences are about as far off as the measured ones are large. Against 19 etch rates of Si, Ge and their compounds, each taken as one site's barrier, it's 27 kJ/mol (30%) off, and orders only 16 of 21 clear pairs rightly, so it doesn't predict selectivities. Its 22 activation energies are 30 kJ/mol (51%) too low on average. No molecule tested an oxidation, fluoride's attack on Si, or any bond of Si or Ge but Si–O, and nothing tested HfO₂, ZrO₂, a low-k film or any III–V compound but AlN. For Si–Si and Si–H bonds, ωB97M-V's barriers are 4 kJ/mol (5%) off on average against five etch rates of silicon, in baths with no oxidant. In our own tests, three new searches in place of the one, with an earlier and less thorough way of following them up, moved 102 barriers by 4 kJ/mol (6%) on average, 13 of them by over 10, and by at most 26. Converging and vibrating the structures again in a triple-zeta basis on every atom moved 21 smaller cases' barriers by 1.2 kJ/mol (1.4%) on average, and by at most 4. The forces leave out the grid's response. Adding it, on a finer grid, moved 34 structures' free energies by 0.3 kJ/mol on average (0.4% of a typical barrier), and by at most 3.", "separate_reactants": {"about": "The zero of every level is the cluster alone at 1 mol/L, and the etchant together with its waters at 1 mol/L, each in the continuum.", "cluster": {"centre": "Si2", "centre's_charge": 1.71, "centre's_neighbours": [{"atoms": "Si2–H6", "group": "H, which leaves", "length_ang": 1.467, "bond_order": 0.85, "charge": -0.22}, {"atoms": "Si2–O1", "group": "OH", "length_ang": 1.639, "bond_order": 0.76, "charge": -0.92, "hydrogen_bonds_accepted": 0, "angle_from_the_leaving_atom": 106}, {"atoms": "Si2–O3", "group": "OH", "length_ang": 1.643, "bond_order": 0.76, "charge": -0.92, "hydrogen_bonds_accepted": 0, "angle_from_the_leaving_atom": 105}, {"atoms": "Si2–O4", "group": "OH", "length_ang": 1.646, "bond_order": 0.74, "charge": -0.92, "hydrogen_bonds_accepted": 0, "angle_from_the_leaving_atom": 114}], "highest_filled_eV": -11.606, "lowest_empty_eV": 0.813}, "etchant_with_its_waters": {"molecules": "F⁻ + 3 H₂O", "highest_filled_eV": -11.043, "imaginary_modes_counted_as_real_per_cm": ["44i"]}}, "mechanism": "associative: the centre takes a new group, and the bond breaks afterwards", "lowest_path_found": [{"point": "the reactants' complex", "molecules": "SiH₄O₃ + F⁻ + 3 H₂O", "free_energy_at_25_C_kJ_per_mol": {"ωB97M-V": 11.4, "PBE0-D3(BJ)": 3.8, "r²SCAN-D4": 0.1, "LC-ωPBE-D3(BJ)": 14.1, "CCSD(T)": 14.8, "ωB97M-V in C-PCM": 3.0}, "energy_without_thermal_terms_by_ωB97M-V_kJ_per_mol": -62.5, "centre": "Si2", "centre's_charge": 1.66, "centre's_neighbours": [{"atoms": "Si2–H5", "group": "H, which leaves", "length_ang": 1.472, "bond_order": 0.86, "charge": -0.22}, {"atoms": "Si2–O1", "group": "OH", "length_ang": 1.641, "bond_order": 0.77, "charge": -0.96, "hydrogen_bonds_accepted": 0, "angle_from_the_leaving_atom": 107}, {"atoms": "Si2–O3", "group": "OH", "length_ang": 1.641, "bond_order": 0.77, "charge": -0.96, "hydrogen_bonds_accepted": 0, "angle_from_the_leaving_atom": 107}, {"atoms": "Si2–O4", "group": "OH", "length_ang": 1.641, "bond_order": 0.77, "charge": -0.96, "hydrogen_bonds_accepted": 0, "angle_from_the_leaving_atom": 107}]}, {"point": "saddle 1", "what": "Between the two ends of its descents, Si2–F6 forms.", "unstable_mode_per_cm": "130i", "that_mode_mostly_changes": ["Si2–F6"], "free_energy_at_25_C_kJ_per_mol": {"ωB97M-V": 35.0, "PBE0-D3(BJ)": 40.3, "r²SCAN-D4": 30.4, "LC-ωPBE-D3(BJ)": 45.1, "CCSD(T)": 40.4, "ωB97M-V in C-PCM": 32.7}, "energy_without_thermal_terms_by_ωB97M-V_kJ_per_mol": -38.0, "centre": "Si2", "centre's_charge": 1.66, "centre's_neighbours": [{"atoms": "Si2–H5", "group": "H, which leaves", "length_ang": 1.469, "bond_order": 0.82, "charge": -0.25}, {"atoms": "Si2–O1", "group": "OH", "length_ang": 1.665, "bond_order": 0.71, "charge": -0.93, "hydrogen_bonds_accepted": 0, "angle_from_the_leaving_atom": 118}, {"atoms": "Si2–O3", "group": "OH", "length_ang": 1.687, "bond_order": 0.67, "charge": -0.95, "hydrogen_bonds_accepted": 0, "angle_from_the_leaving_atom": 98}, {"atoms": "Si2–O4", "group": "OH", "length_ang": 1.651, "bond_order": 0.74, "charge": -0.94, "hydrogen_bonds_accepted": 0, "angle_from_the_leaving_atom": 118}, {"atoms": "Si2–F6", "group": "F", "length_ang": 2.243, "bond_order": 0.2, "charge": -0.67, "hydrogen_bonds_accepted": 2, "angle_from_the_leaving_atom": 77}]}, {"point": "intermediate 1", "what": "an adduct", "molecules": "SiH₄O₃F⁻ + 3 H₂O", "free_energy_at_25_C_kJ_per_mol": {"ωB97M-V": 28.5, "PBE0-D3(BJ)": 31.8, "r²SCAN-D4": 24.7, "LC-ωPBE-D3(BJ)": 37.0, "CCSD(T)": 29.8, "ωB97M-V in C-PCM": 21.7}, "energy_without_thermal_terms_by_ωB97M-V_kJ_per_mol": -50.9, "centre": "Si2", "centre's_charge": 1.67, "centre's_neighbours": [{"atoms": "Si2–H5", "group": "H, which leaves", "length_ang": 1.487, "bond_order": 0.81, "charge": -0.27}, {"atoms": "Si2–O1", "group": "OH", "length_ang": 1.754, "bond_order": 0.56, "charge": -0.92, "hydrogen_bonds_accepted": 1, "angle_from_the_leaving_atom": 94}, {"atoms": "Si2–O3", "group": "OH", "length_ang": 1.7, "bond_order": 0.66, "charge": -0.89, "hydrogen_bonds_accepted": 1, "angle_from_the_leaving_atom": 119}, {"atoms": "Si2–O4", "group": "OH", "length_ang": 1.694, "bond_order": 0.67, "charge": -0.89, "hydrogen_bonds_accepted": 1, "angle_from_the_leaving_atom": 122}, {"atoms": "Si2–F6", "group": "F", "length_ang": 1.776, "bond_order": 0.45, "charge": -0.68, "hydrogen_bonds_accepted": 0, "angle_from_the_leaving_atom": 88}]}, {"point": "saddle 2", "what": "Between the two ends of its descents, Si2–H5 breaks.", "unstable_mode_per_cm": "360i", "that_mode_mostly_changes": ["Si2–H5"], "free_energy_at_25_C_kJ_per_mol": {"ωB97M-V": 73.9, "PBE0-D3(BJ)": 66.4, "r²SCAN-D4": 55.9, "LC-ωPBE-D3(BJ)": 83.2, "CCSD(T)": 80.9, "ωB97M-V in C-PCM": 67.7}, "energy_without_thermal_terms_by_ωB97M-V_kJ_per_mol": 9.2, "centre": "Si2", "centre's_charge": 1.9, "centre's_neighbours": [{"atoms": "Si2–H5", "group": "H, which leaves", "length_ang": 2.318, "bond_order": 0.18, "charge": -0.44}, {"atoms": "Si2–O1", "group": "OH", "length_ang": 1.639, "bond_order": 0.75, "charge": -0.93, "hydrogen_bonds_accepted": 0, "angle_from_the_leaving_atom": 82}, {"atoms": "Si2–O3", "group": "OH", "length_ang": 1.639, "bond_order": 0.75, "charge": -0.93, "hydrogen_bonds_accepted": 0, "angle_from_the_leaving_atom": 82}, {"atoms": "Si2–O4", "group": "OH", "length_ang": 1.639, "bond_order": 0.75, "charge": -0.93, "hydrogen_bonds_accepted": 0, "angle_from_the_leaving_atom": 82}, {"atoms": "Si2–F6", "group": "F", "length_ang": 1.641, "bond_order": 0.56, "charge": -0.63, "hydrogen_bonds_accepted": 0, "angle_from_the_leaving_atom": 180}]}, {"point": "intermediate 2", "what": "an intermediate with the bond broken and a new group on the centre", "molecules": "SiH₃O₃F + H⁻ + 3 H₂O", "free_energy_at_25_C_kJ_per_mol": {"ωB97M-V": 50.1, "PBE0-D3(BJ)": 40.4, "r²SCAN-D4": 28.1, "LC-ωPBE-D3(BJ)": 59.2, "CCSD(T)": 56.6, "ωB97M-V in C-PCM": 39.3}, "energy_without_thermal_terms_by_ωB97M-V_kJ_per_mol": -11.9, "centre": "Si2", "centre's_charge": 1.98, "centre's_neighbours": [{"atoms": "Si2–H5", "group": "H, which leaves", "length_ang": 3.454, "bond_order": 0, "charge": -0.52}, {"atoms": "Si2–O1", "group": "OH", "length_ang": 1.615, "bond_order": 0.81, "charge": -0.97, "hydrogen_bonds_accepted": 0, "angle_from_the_leaving_atom": 36}, {"atoms": "Si2–O3", "group": "OH", "length_ang": 1.626, "bond_order": 0.77, "charge": -0.95, "hydrogen_bonds_accepted": 0, "angle_from_the_leaving_atom": 118}, {"atoms": "Si2–O4", "group": "OH", "length_ang": 1.627, "bond_order": 0.77, "charge": -0.95, "hydrogen_bonds_accepted": 0, "angle_from_the_leaving_atom": 79}, {"atoms": "Si2–F6", "group": "F", "length_ang": 1.619, "bond_order": 0.6, "charge": -0.6, "hydrogen_bonds_accepted": 0, "angle_from_the_leaving_atom": 134}]}, {"point": "saddle 3", "what": "Between the two ends of its descents, H10 moves from O1 to H5.", "unstable_mode_per_cm": "927i", "that_mode_mostly_changes": ["H5–H10", "O1–H10"], "free_energy_at_25_C_kJ_per_mol": {"ωB97M-V": 48.5, "PBE0-D3(BJ)": 38.8, "r²SCAN-D4": 24.6, "LC-ωPBE-D3(BJ)": 57.7, "CCSD(T)": 54.8, "ωB97M-V in C-PCM": 40.2}, "energy_without_thermal_terms_by_ωB97M-V_kJ_per_mol": -7.9, "note": "By ωB97M-V, with the thermal terms, it lies under a neighbouring minimum, and so is no barrier from that side.", "centre": "Si2", "centre's_charge": 1.96, "centre's_neighbours": [{"atoms": "Si2–H5", "group": "H, which leaves", "length_ang": 3.387, "bond_order": 0, "charge": -0.45}, {"atoms": "Si2–O1", "group": "OH", "length_ang": 1.603, "bond_order": 0.87, "charge": -1.01, "hydrogen_bonds_accepted": 0, "angle_from_the_leaving_atom": 35}, {"atoms": "Si2–O3", "group": "OH", "length_ang": 1.632, "bond_order": 0.76, "charge": -0.95, "hydrogen_bonds_accepted": 0, "angle_from_the_leaving_atom": 119}, {"atoms": "Si2–O4", "group": "OH", "length_ang": 1.635, "bond_order": 0.75, "charge": -0.95, "hydrogen_bonds_accepted": 0, "angle_from_the_leaving_atom": 81}, {"atoms": "Si2–F6", "group": "F", "length_ang": 1.625, "bond_order": 0.59, "charge": -0.61, "hydrogen_bonds_accepted": 0, "angle_from_the_leaving_atom": 133}], "other_changing_bonds": [{"atoms": "O1–H10", "length_ang": 1.144, "bond_order": 0.48}, {"atoms": "H5–H10", "length_ang": 1.114, "bond_order": 0.39}]}, {"point": "the products' complex", "molecules": "SiH₂O₃F⁻ + H₂ + 3 H₂O", "free_energy_at_25_C_kJ_per_mol": {"ωB97M-V": -59.4, "PBE0-D3(BJ)": -55.0, "r²SCAN-D4": -71.0, "LC-ωPBE-D3(BJ)": -50.1, "CCSD(T)": -61.3, "ωB97M-V in C-PCM": -66.5}, "energy_without_thermal_terms_by_ωB97M-V_kJ_per_mol": -99.5, "centre": "Si2", "centre's_charge": 1.93, "centre's_neighbours": [{"atoms": "Si2–H5", "group": "H₂, which leaves", "length_ang": 3.333, "bond_order": 0, "charge": -0.01}, {"atoms": "Si2–O1", "group": "OH", "length_ang": 1.654, "bond_order": 0.71, "charge": -0.93, "hydrogen_bonds_accepted": 0}, {"atoms": "Si2–O3", "group": "OH", "length_ang": 1.636, "bond_order": 0.75, "charge": -0.96, "hydrogen_bonds_accepted": 0}, {"atoms": "Si2–O4", "group": "O", "length_ang": 1.576, "bond_order": 0.99, "charge": -1.09, "hydrogen_bonds_accepted": 2}, {"atoms": "Si2–F6", "group": "F", "length_ang": 1.641, "bond_order": 0.57, "charge": -0.61, "hydrogen_bonds_accepted": 0}], "imaginary_modes_counted_as_real_per_cm": ["19i"]}], "barrier": {"at_25_C_kJ_per_mol": {"ωB97M-V": 73.9, "PBE0-D3(BJ)": 66.4, "r²SCAN-D4": 55.9, "LC-ωPBE-D3(BJ)": 83.2, "CCSD(T)": 80.9, "ωB97M-V in C-PCM": 67.7}, "range_over_the_methods_kJ_per_mol": 27.3, "that_range_as_percent_of_ωB97M-V's_barrier": 37, "by_ωB97M-V_it_runs": "from the separate reactants to saddle 2", "its_parts_by_ωB97M-V_kJ_per_mol": {"energy_in_a_vacuum": -61.5, "the_continuum": 70.7, "zero_point_energy": 6.3, "thermal_enthalpy": -6.0, "minus_T_times_entropy": 64.4}, "the_same_rise_by_the_structures'_B3LYP-D4_kJ_per_mol": 91.9}, "rates": [{"celsius": 25, "barrier_by_ωB97M-V_kJ_per_mol": 73.9, "log10_of_the_rate_per_second_with_1_mol_per_L_of_etchant": {"ωB97M-V": -0.1, "PBE0-D3(BJ)": 1.2, "r²SCAN-D4": 3.0, "LC-ωPBE-D3(BJ)": -1.8, "CCSD(T)": -1.4, "ωB97M-V in C-PCM": 0.9}, "log10_of_the_dilute_rate_constant_from_the_separate_reactants_by_ωB97M-V_L_per_mol_s": -0.1}, {"celsius": 80, "barrier_by_ωB97M-V_kJ_per_mol": 85.3, "log10_of_the_rate_per_second_with_1_mol_per_L_of_etchant": {"ωB97M-V": 0.3, "PBE0-D3(BJ)": 1.4, "r²SCAN-D4": 2.9, "LC-ωPBE-D3(BJ)": -1.1, "CCSD(T)": -0.8, "ωB97M-V in C-PCM": 1.2}}], "net_reaction": {"about": "That bond's reaction with the neutral reagent, between separate molecules in the continuum with no explicit water, each at 1 mol/L but for water, which is pure. Against eight measured equilibria, ωB97M-V's net reactions are 28 kJ/mol (109%) too favourable for the four in which HF replaces a borate's OH, and 6 (47%) off on average for the rest. Against the NBS tables (Wagman et al., J. Phys. Chem. Ref. Data 11, Suppl. 2, 1982), ωB97M-V in SMD hydrates a lone HF 14 kJ/mol (43%) too weakly, and a water 4 kJ/mol (16%) too strongly, which by itself makes the side with HF too high.", "smiles": "F + O[SiH](O)O >> O[Si](O)(O)F + [H][H]", "free_energy_at_25_C_kJ_per_mol": {"ωB97M-V": -122.5, "PBE0-D3(BJ)": -114.7, "r²SCAN-D4": -131.7, "LC-ωPBE-D3(BJ)": -117.7, "CCSD(T)": -122.8, "ωB97M-V in C-PCM": -127.5}, "energy_without_thermal_terms_by_ωB97M-V_kJ_per_mol": -116.9}, "other_saddles_or_held_points": {"about": "These are the structures' own B3LYP-D4 energies, with no thermal terms, above the reactants' complex. None is on the paths above.", "list": [{"between": ["the reactants' complex", "an adduct"], "is_a_saddle": true, "energy_kJ_per_mol": 64.8, "changing_bonds_ang": ["Si–O 2.29"]}, {"between": ["the products' complex", "intermediate 1"], "is_a_saddle": true, "energy_kJ_per_mol": 104.3, "changing_bonds_ang": ["Si–H 2.00", "H–H 0.97", "O–H 1.29"]}]}, "starts_in_the_search": 9017, "series": ["Si–H, with OH or SiH₃ on the centre, in which what changes is the number of SiH₃ groups on the centre", "Si–H, with OH or GeH₃ on the centre, in which what changes is the number of GeH₃ groups on the centre", "Si–H, with H or OH on the centre, in which what changes is the number of OH groups on the centre", "Si–H, with OH or F on the centre, in which what changes is the number of F groups on the centre", "Si(OH)₃–H with each etchant"], "structures_ang": {"the separate cluster": ["O 0.189 -1.413 -0.868", "Si 0.120 0.157 -0.403", "O 1.232 0.567 0.734", "O -1.411 0.406 0.147", "H -0.138 -2.109 -0.278", "H 0.459 0.957 -1.584", "H 1.162 0.207 1.633", "H -1.613 1.229 0.619"], "the reactants' complex": ["O -1.738 -1.334 0.485", "Si -1.705 0.140 1.205", "O -0.402 0.304 2.189", "O -1.790 1.355 0.106", "H -2.904 0.235 2.053", "F 1.791 -0.143 -1.266", "O 1.995 0.818 1.112", "O -0.208 1.272 -2.051", "O 0.486 -2.278 -0.669", "H -0.905 -1.697 0.069", "H 0.491 0.512 1.791", "H -1.215 1.320 -0.709", "H 2.143 1.771 1.030", "H 1.953 0.474 0.170", "H -0.633 0.793 -2.779", "H 0.583 0.712 -1.792", "H 1.024 -2.781 -0.040", "H 1.036 -1.473 -0.905"], "saddle 1": ["O 0.970 -2.223 0.858", "Si 0.037 -1.816 -0.460", "O 0.365 -3.138 -1.454", "O 0.612 -0.589 -1.404", "H -1.418 -1.995 -0.370", "F -0.573 -0.195 0.965", "O 1.244 1.521 1.710", "O -2.128 1.548 -0.188", "O 0.526 2.203 -0.916", "H 0.881 -1.575 1.573", "H 1.290 -3.266 -1.714", "H 0.559 0.347 -1.112", "H 0.880 2.076 2.415", "H 0.537 0.846 1.516", "H -1.612 0.826 0.266", "H -2.607 1.103 -0.903", "H -0.446 2.168 -0.780", "H 0.883 2.160 -0.002"], "intermediate 1": ["O -0.403 1.230 -1.064", "Si 0.868 0.088 -1.460", "O -0.202 -1.230 -1.362", "O 1.693 0.581 -0.064", "H 1.129 0.694 -2.792", "F 2.190 -1.049 -1.801", "O -1.494 -1.679 1.013", "O -1.259 2.088 1.382", "O 0.384 -0.074 2.346", "H -1.114 1.246 -1.720", "H 0.225 -2.072 -1.579", "H 2.553 0.144 0.019", "H -1.091 -1.501 0.126", "H -2.337 -1.201 1.003", "H -0.774 1.449 1.943", "H -0.983 1.812 0.472", "H 0.904 0.169 1.547", "H -0.289 -0.698 1.992"], "saddle 2": ["O 0.131 0.950 2.028", "Si -1.196 0.457 1.203", "O -1.743 1.400 -0.021", "O -1.533 -1.146 1.157", "H 0.388 -0.144 -0.379", "F -2.318 0.880 2.324", "O -0.225 1.154 -2.340", "O 2.503 0.487 0.639", "O 0.058 -2.538 -0.651", "H 1.019 0.817 1.627", "H -1.259 1.399 -0.876", "H -1.036 -1.722 0.535", "H 0.188 0.563 -1.639", "H 0.406 1.881 -2.455", "H 1.743 0.146 0.075", "H 2.953 -0.312 0.956", "H 0.323 -1.568 -0.692", "H -0.403 -2.704 -1.489"], "intermediate 2": ["O -0.232 0.952 1.519", "Si -1.445 -0.038 1.120", "O -2.484 0.564 0.023", "O -0.935 -1.520 0.682", "H 1.922 0.562 0.639", "F -2.376 -0.199 2.435", "O -1.263 1.261 -2.252", "O 1.703 -1.898 0.970", "O 1.262 0.379 -1.773", "H 0.728 0.790 1.128", "H -2.085 0.849 -0.846", "H 0.024 -1.749 0.835", "H -1.215 2.223 -2.362", "H -0.325 0.970 -2.094", "H 1.899 -0.914 0.868", "H 1.989 -2.118 1.870", "H 1.536 0.460 -0.809", "H 1.296 -0.574 -1.953"], "saddle 3": ["O -0.219 0.954 1.487", "Si -1.435 -0.024 1.120", "O -2.496 0.554 0.023", "O -0.949 -1.523 0.684", "H 1.865 0.605 0.690", "F -2.374 -0.196 2.435", "O -1.272 1.264 -2.265", "O 1.715 -1.913 0.977", "O 1.265 0.389 -1.775", "H 0.835 0.775 1.079", "H -2.100 0.840 -0.844", "H 0.004 -1.756 0.837", "H -1.224 2.227 -2.362", "H -0.335 0.974 -2.106", "H 1.899 -0.936 0.903", "H 2.002 -2.154 1.872", "H 1.513 0.484 -0.814", "H 1.309 -0.565 -1.941"], "the products' complex": ["O -0.371 1.888 2.034", "Si -0.723 1.430 0.485", "O -1.931 0.345 0.687", "O 0.504 0.991 -0.403", "H 0.834 -1.443 1.140", "F -1.432 2.754 -0.176", "O 2.930 0.810 0.645", "O -2.083 -1.657 -1.137", "O 0.418 -1.071 -2.002", "H 0.367 2.505 2.150", "H 1.071 -1.707 -1.674", "H 0.926 -2.075 1.555", "H 2.006 0.875 0.264", "H 2.911 0.010 1.190", "H -2.706 -1.470 -1.856", "H -1.180 -1.532 -1.536", "H 0.485 -0.275 -1.381", "H -2.026 -0.378 0.014"]}, "run_times": ["search by a learned potential (OrbMol-v2) plus a model of solvation, 2 runs (10 to 18 atoms): 170 to 987 s each on 16 vCPUs (Intel Xeon).", "convergence of saddles, with the descents to their ends, by B3LYP-D4 in C-PCM water, in PySCF, 8 runs (18 atoms): 60 to 995 s each on 4 vCPUs (AMD EPYC).", "relaxation of the lowest candidates by B3LYP-D4 in C-PCM water, in PySCF, 9 runs (2 to 18 atoms): 12 to 350 s each on 4 vCPUs (AMD EPYC, Intel Xeon).", "vibrations by B3LYP-D4 in C-PCM water, in PySCF, 7 runs (18 atoms): 180 to 283 s each on 16 vCPUs (AMD EPYC, Intel Xeon).", "search by a learned potential (OrbMol-v2) plus a model of solvation, 4 runs (2 to 8 atoms): 11 to 155 s each on 4 vCPUs (AMD EPYC).", "vibrations by B3LYP-D4 in C-PCM water, in PySCF, 5 runs (2 to 10 atoms): 4 to 75 s each on 4 vCPUs (AMD EPYC, Intel Xeon).", "def2-TZVPD single points in PySCF, in four functionals in SMD water, and in ωB97M-V also in C-PCM and a vacuum, 12 runs (2 to 18 atoms): 5 to 328 s each on 4 vCPUs (AMD EPYC, Intel Xeon)."]}